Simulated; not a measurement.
{"material": "amorphous Al₇₆Ti₂₄ oxide", "family": "amorphous high-κ oxides", "design": {"base": "Al", "second": "Ti", "second_percent": 24, "third": null, "third_percent": 0, "fourth": null, "fourth_percent": 0, "nitrogen": 0}, "nominal_atomic_percent": {"Al": 29.01, "O": 61.83, "Ti": 9.16}, "method": "One cell of this glass, which learned potentials quenched from the melt and DFT then relaxed. One cell's values scatter about the glass's. Springs kept the hot anions from pairing. So fast a quench leaves more disorder than a real glass has, and the composition may really crystallise or unmix. VASP then calculated the cells in r²SCAN+rVV10 at one k-point, without spin. A cell counts as relaxed if no force is over 0.15 eV/Å. A learned potential proposes how the ions follow a strain or a field, and directions in which it slides are pinned. That can leave one cell's modulus a fifth too high. The moduli are Voigt's averages, an upper bound. Neighbours are counted within 1.32 times the cation's usual distance to its three nearest anions, and their means are over the cations. The mean bond length averages each kind of bond's median. The formation energy is from the elements' crystals and molecules, whose runs had their own cutoff and k-meshes, with no correction. The electrons' responses are plain r²SCAN's. The spectrum is of independent electrons on a finer mesh, with the empty bands raised by HSE06's shift. Tauc's line is fitted where α is 30,000 to 200,000 per cm, and no gap is given where it ends well below the cells' lowest transitions. The index is at 633 nm, from ε∞ in a finite field, with that spectrum's dispersion.", "check_against_measurements": {"summary": "Against measurements on dense films and bulk glasses of oxides and oxynitrides, this method's mean error, and its root-mean-square error in a change, were: density 1% low and 5% (45 cases); Young's modulus 18% low and 21% (29 cases); index 1% high and 3% (34 cases); dielectric constant κ 3% low and 37% (76 cases); Tauc gap 13% low and 23% (31 cases, and 1 with no value). Over amorphous materials of all sorts, they were 1% high and 2% for 50 bond lengths, and 1% high and 13% for 53 coordination numbers. No formation energy or thermal conductivity was compared.", "properties": {"density": {"bar": "met", "least_change_taken_as_resolved": "12%"}, "Young's modulus": {"bar": "missed, with an error in a change of 21% (23% among films), against a bar of 11% and 64% for predicting no change", "least_change_taken_as_resolved": "26%"}, "refractive index": {"bar": "missed, with an error in a change of 4.1% among films, against a bar of 3.5% and 19% for predicting no change", "least_change_taken_as_resolved": "7%"}, "dielectric constant κ": {"bar": "missed, with an error in a change of 37% (45% among films), against a bar of 15% and 90% for predicting no change", "least_change_taken_as_resolved": "57%"}, "Tauc gap": {"bar": "missed, with an error in a change of 23%, against a bar of 9% and 39% for predicting no change", "least_change_taken_as_resolved": "26%"}, "mean bond length": {"bar": "missed, with an error in a change of 2.7% among films, against a bar of 2% and 22% for predicting no change", "least_change_taken_as_resolved": "4%"}, "mean coordination number": {"bar": "missed, with an error in a change of 13% (15% among films), against a bar of 10% and 69% for predicting no change", "least_change_taken_as_resolved": "17%"}}}, "atoms_in_the_cell": {"Al": 28, "O": 60, "Ti": 9}, "density_g_per_cm3": 3.417, "youngs_modulus_gpa": 117.715, "mean_coordination": 4.811, "mean_bond_length_angstrom": 1.84, "formation_energy_ev_per_atom": -3.226, "static_dielectric_constant": 12.499, "refractive_index": 1.874, "tauc_gap_ev": 4.448, "bulk_modulus_gpa": 117.266, "shear_modulus_gpa": 44.164, "electronic_dielectric_constant": 3.405, "hse06_gap_between_levels_at_gamma_ev": 4.52, "failures": [], "structure_from_the_learned_potential": {"cubic_cell_side_angstrom": 10.151, "positions_angstrom": {"Al": [[1.681, 7.107, 6.818], [9.831, 5.474, 10.013], [6.596, 8.43, 6.657], [0.985, 2.925, 0.147], [4.539, 6.39, 1.486], [3.777, 4.528, 9.552], [4.033, 0.027, 6.151], [3.09, 1.526, 4.001], [8.512, 3.023, 4.65], [7.767, 6.685, 1.808], [0.577, 0.755, 3.59], [0.664, 3.813, 3.486], [6.67, 4.357, 0.52], [8.946, 3.328, 1.78], [0.824, 6.716, 2.449], [2.101, 7.288, 9.815], [5.996, 1.282, 7.925], [8.43, 0.786, 10.114], [9.552, 8.595, 5.399], [7.797, 0.311, 4.475], [8.742, 1.93, 7.378], [2.972, 9.394, 1.764], [5.767, 8.23, 3.732], [5.85, 9.083, 0.773], [3.757, 3.452, 1.807], [3.045, 5.025, 4.049], [2.605, 8.148, 4.341], [1.147, 0.589, 6.764]], "O": [[4.109, 1.699, 5.518], [9.986, 9.463, 6.953], [3.49, 6.213, 0.03], [0.497, 3.904, 1.625], [2.715, 10.119, 7.399], [2.493, 8.901, 0.123], [5.0, 3.787, 0.456], [2.359, 3.022, 7.107], [5.41, 8.092, 9.482], [3.967, 5.094, 2.531], [4.496, 2.089, 2.737], [2.455, 3.242, 3.575], [3.449, 6.664, 4.675], [2.112, 0.595, 2.643], [4.373, 0.085, 0.911], [4.446, 1.612, 8.637], [5.424, 7.861, 5.423], [4.754, 8.044, 2.18], [7.606, 8.498, 8.128], [1.358, 5.498, 3.599], [6.8, 5.011, 9.022], [6.331, 6.508, 7.169], [6.909, 6.837, 3.463], [6.191, 5.976, 1.105], [8.828, 4.336, 3.381], [9.112, 6.853, 5.619], [7.644, 1.212, 8.544], [3.649, 9.548, 4.523], [7.764, 9.03, 5.51], [0.036, 3.586, 5.315], [0.529, 4.235, 9.079], [1.851, 1.363, 9.816], [9.418, 2.152, 0.422], [2.656, 3.583, 0.407], [0.279, 1.837, 7.62], [7.44, 4.54, 5.366], [9.534, 9.608, 9.814], [2.027, 8.061, 2.674], [9.809, 2.194, 3.228], [0.867, 6.533, 0.699], [6.073, 2.895, 7.12], [7.162, 2.95, 1.513], [8.886, 6.69, 9.119], [5.609, 9.98, 6.959], [8.34, 1.552, 5.746], [3.401, 7.31, 7.213], [1.077, 7.55, 8.394], [4.265, 4.765, 7.883], [6.928, 0.435, 0.848], [9.478, 9.754, 3.978], [7.275, 1.921, 3.729], [6.423, 9.838, 3.357], [8.658, 3.715, 7.515], [4.183, 4.523, 5.401], [7.404, 8.053, 0.782], [1.229, 8.097, 5.407], [9.269, 6.864, 2.799], [1.527, 0.989, 5.068], [8.433, 5.032, 0.913], [1.384, 5.427, 6.661]], "Ti": [[6.213, 1.479, 2.321], [0.684, 3.866, 7.076], [6.854, 7.032, 9.219], [7.043, 4.466, 7.246], [4.528, 6.321, 6.327], [9.46, 8.439, 8.535], [3.178, 0.421, 9.332], [4.06, 3.236, 6.714], [8.299, 5.931, 4.374]]}}, "structure_relaxed_by_dft": {"cubic_cell_side_angstrom": 10.142, "positions_angstrom": {"Al": [[1.683, 7.099, 6.806], [9.834, 5.467, 10.005], [6.583, 8.421, 6.644], [0.987, 2.915, 0.136], [4.533, 6.367, 1.492], [3.774, 4.511, 9.545], [4.032, 0.02, 6.147], [3.091, 1.512, 4.006], [8.479, 3.027, 4.634], [7.764, 6.655, 1.823], [0.574, 0.758, 3.578], [0.654, 3.81, 3.48], [6.663, 4.353, 0.524], [8.941, 3.316, 1.767], [0.825, 6.715, 2.447], [2.11, 7.28, 9.803], [5.996, 1.275, 7.919], [8.434, 0.783, 10.097], [9.539, 8.593, 5.39], [7.779, 0.313, 4.455], [8.722, 1.942, 7.362], [2.966, 9.402, 1.764], [5.777, 8.214, 3.724], [5.852, 9.067, 0.799], [3.745, 3.442, 1.815], [3.03, 5.017, 4.053], [2.601, 8.16, 4.332], [1.145, 0.598, 6.759]], "O": [[4.116, 1.696, 5.525], [9.975, 9.459, 6.951], [3.492, 6.199, 0.03], [0.501, 3.905, 1.616], [2.709, 10.119, 7.387], [2.516, 8.892, 0.12], [4.993, 3.789, 0.471], [2.353, 3.006, 7.075], [5.422, 8.096, 9.483], [3.943, 5.087, 2.536], [4.488, 2.088, 2.747], [2.447, 3.239, 3.591], [3.42, 6.664, 4.679], [2.105, 0.602, 2.635], [4.393, 0.085, 0.953], [4.463, 1.589, 8.665], [5.391, 7.879, 5.408], [4.759, 8.015, 2.188], [7.611, 8.485, 8.105], [1.343, 5.495, 3.601], [6.768, 5.035, 9.019], [6.317, 6.519, 7.137], [6.916, 6.828, 3.487], [6.191, 5.941, 1.167], [8.796, 4.333, 3.361], [9.124, 6.849, 5.643], [7.643, 1.209, 8.536], [3.625, 9.574, 4.508], [7.75, 9.02, 5.494], [0.01, 3.598, 5.308], [0.543, 4.237, 9.061], [1.839, 1.348, 9.782], [9.42, 2.151, 0.405], [2.656, 3.557, 0.402], [0.267, 1.844, 7.606], [7.441, 4.53, 5.369], [9.536, 9.584, 9.827], [2.029, 8.056, 2.666], [9.79, 2.197, 3.219], [0.873, 6.531, 0.698], [6.067, 2.894, 7.126], [7.163, 2.934, 1.485], [8.881, 6.683, 9.112], [5.601, 9.966, 6.961], [8.305, 1.561, 5.734], [3.403, 7.326, 7.21], [1.079, 7.527, 8.386], [4.254, 4.748, 7.875], [6.941, 0.416, 0.843], [9.466, 9.748, 3.966], [7.252, 1.921, 3.703], [6.412, 9.823, 3.34], [8.636, 3.725, 7.529], [4.191, 4.529, 5.386], [7.4, 8.028, 0.793], [1.23, 8.103, 5.403], [9.263, 6.858, 2.803], [1.51, 1.002, 5.065], [8.431, 5.017, 0.9], [1.415, 5.417, 6.637]], "Ti": [[6.196, 1.473, 2.288], [0.689, 3.861, 7.062], [6.873, 7.041, 9.21], [7.03, 4.476, 7.245], [4.515, 6.327, 6.305], [9.46, 8.434, 8.528], [3.181, 0.412, 9.317], [4.058, 3.241, 6.692], [8.309, 5.929, 4.386]]}}, "run_times": ["melt and quench on the learned potential PET-MAD-S 1.6 (with VASP's single points, to correct its pressure), 6 runs (97 to 102 atoms): 4,474 to 6,767 s each on 4 vCPUs (AMD EPYC).", "r²SCAN+rVV10 relaxation in VASP, 6 runs (97 to 102 atoms): 310 to 1,076 s each on 16 vCPUs (AMD EPYC).", "r²SCAN response to a field in VASP, 4 runs (97 to 102 atoms): 713 to 1,248 s each on 16 vCPUs (AMD EPYC).", "r²SCAN+rVV10 force constants in VASP, 4 runs (97 to 102 atoms): 474 to 1,117 s each on 16 vCPUs (AMD EPYC, Intel Xeon).", "r²SCAN+rVV10 elastic constants in VASP, 6 runs (97 to 102 atoms): 678 to 1,417 s each on 16 vCPUs (AMD EPYC).", "HSE06 levels in VASP, 4 runs (97 to 102 atoms): 96 to 188 s each on 16 vCPUs (AMD EPYC, Intel Xeon).", "r²SCAN optical spectrum in VASP, 4 runs (97 to 102 atoms): 325 to 619 s each on 16 vCPUs (AMD EPYC)."]}